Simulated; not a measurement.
{"formula": "SrBi2Nb2O9", "space_group": "Cmc2_1", "property": "large polarons", "method": {"name": "r²SCAN, by Fröhlich's model and Feynman's solution of it, from the band masses, the Born charges and the vibrations at Γ", "program": "dft", "known_error": "In our tests on six simple semiconductors and halides, the electrons' coupling lay within 20% of the value that follows from measurements in five (listed by Devreese, arXiv:cond-mat/0004497) and was half of it in CuCl (whose measured phonon we took from memory), and holes, edges of d or f bands and compounds of Pb, Bi or Po weren't tested."}, "notes": ["Spin–orbit coupling is left out. Where an edge is made of the levels of Bi, other than s levels, it can change that carrier's mass severalfold, and the other values change with the mass.", "Masses are in electron masses, at the polar phonons' energy from each band edge, and α is the Fröhlich coupling. The model leaves out short-range forces, which can trap a carrier whatever its α.", "Here k is in the reciprocal vectors of the cell that is given."], "structure": {"cell": {"a": 24.981, "b": 5.573, "c": 5.591}, "sites": [["Sr", "4a", 0, 0.25, 0], ["Bi", "8b", 0.1998, 0.2188, 0.078], ["Nb", "8b", 0.0835, 0.2504, 0.4966], ["O", "4a", 0, 0.297, 0.4636], ["O", "8b", 0.0675, 0.0188, 0.7378], ["O", "8b", 0.0847, 0.4754, 0.1987], ["O", "8b", 0.1567, 0.1833, 0.4613], ["O", "8b", 0.2501, 0.479, 0.2829]], "relaxed_in": "r²SCAN", "starting_structure": "a calculated one from the Materials Project"}, "values": {"electron_frohlich_coupling": null, "electron_polaron_binding_meV": null, "electron_polaron_mass_m_e": null, "hole_frohlich_coupling": 4.6, "hole_polaron_binding_meV": 305, "hole_polaron_mass_m_e": 12, "mean_longitudinal_polar_phonon_meV": 62}, "ground_state": {"method": "r²SCAN", "program": "dft", "energy_above_hull_meV_per_atom": 0, "magnetic_order": "none"}, "notes_on_the_results": {"notes": ["ε∞ is 5.43 and ε₀ is 95.6, and 1/ε∞ − 1/ε₀, as a mean over directions, is 0.172. The longitudinal polar modes that screen most lie between 27 and 96 meV. One mean stands for them only roughly.", "Electrons, at Γ: by our interpolation, one of their bands is flat, or curves the other way, in some direction, so no mass is given, and the model isn't applied.", "Holes, at the zone-boundary point k = (1, 0, 0): the conductivity mass is 3.6, and α uses ⟨√m⟩² = 2.9. Summed over the polar modes, α is 4.60, and with a mean phonon of 62 meV the length √(ħ/2mω) is 4.6 Å. The polaron is bound by 305 meV, and its mass is 12. So heavy a carrier, with so short a length, may really be a small polaron, which this model doesn't describe. Another valley at a point near k = (0.42, 0.49, 0.49), 0.06 eV further from the gap, is left out.", "Each band within 0.12 eV of an edge is calculated out to 0.4 Å⁻¹ from it, and interpolated smoothly between the calculated directions. The conductivity mass is from the carriers' mean squared speed in those bands, by Boltzmann's weights. Their kT is set to two fifths of the phonons' energy, so that a parabolic band's current would be carried at that energy.", "For the coupling and the range of masses, a band is taken as a parabola in each direction, which understates α and the polaron's mass where it flattens further out. Where it doesn't reach the phonons' energy, the parabola is fitted where it comes nearest to that, and is rough. In the coupling, a split-off band counts by its Boltzmann factor at 300 K, or is left out if it's over 0.04 eV away and flat in some direction. A polaron's mass is the conductivity mass times the factor that Feynman's whole solution gives for the ellipsoid that best fits its band.", "The remaining notes are on the crystal's structure and ground state.", "Without spin–orbit coupling, a wide gap in r²SCAN of an oxide of Bi is typically within about 10% of the measured edge of absorption."]}, "run_times": {"this_property": ["r²SCAN DFPT Γ-point phonons, permittivity and Born charges with their ground state (28 atoms, 48 k-points, further k-points of its own for the field's response): 3.0 min on 16 vCPUs (AMD EPYC).", "r²SCAN single point with band energies, 2 runs (28 atoms, 36 k-points, bands at 56 k-points): 29 to 34 s each on 16 vCPUs (AMD EPYC).", "r²SCAN single point with band energies, 7 runs (28 atoms, 36 k-points): from 32 s (bands at 5 k-points) to 4.5 min (bands at 169 k-points) on 4 vCPUs, summing to 9.2 min.", "Together these used 1.7 vCPU-hours."]}}